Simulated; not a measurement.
{"formula": "MgHgO2", "space_group": "R-3m", "property": "elastic stiffness", "method": {"name": "r²SCAN, from the stresses under strains of about 1% with the atoms relaxed, at 0 K", "program": "dft", "known_error": "In our tests of r²SCAN on semiconductors and insulators without moments, the bulk modulus was typically 6% from the measured one (167 crystals), and the shear modulus 4%, mostly too high (57)."}, "notes": ["The constants are the independent ones, in Voigt's notation, with x along a and y in the plane of a and b.", "The first three moduli are a polycrystal's, as Hill's means of Reuss's and Voigt's bounds, and they give the sound speeds and the Debye temperature. The hydrostatic bulk modulus is a single crystal's, in the limit of zero pressure. The minimum conductivity is Cahill's estimate of what vibrations alone would carry in the same solid fully disordered, at high temperature, and isn't the crystal's.", "An elastically stable crystal can still have unstable vibrations.", "The values leave out spin–orbit coupling.", "The remaining notes are on the crystal's structure and ground state.", "The gap in r²SCAN is typically 20 to 30% too narrow, by our tests.", "With spin–orbit coupling a gap in r²SCAN is usually too narrow, so it needn't be nearer the real one than the gap without."], "caution": "Some of these results are doubtful; see the notes after them.", "values": {"bulk_modulus_GPa": 107, "shear_modulus_GPa": 29.5, "young_modulus_GPa": 81.0, "poisson_ratio": 0.37, "elastically_stable": true, "elastic_constants_GPa": {"C11": 154, "C12": 49.8, "C13": 55.2, "C33": 433, "C44": 3.7, "C14": 1.5}, "density_g_per_cm3": 8.0, "hydrostatic_bulk_modulus_GPa": 96.6, "bulk_modulus_bounds_GPa": [96.6, 118], "shear_modulus_bounds_GPa": [8.4, 50.6], "universal_anisotropy_index": 25, "bulk_over_shear_modulus": 3.64, "young_moduli_along_x_y_z_GPa": [133, 133, 403], "linear_compressibilities_along_x_y_z_per_TPa": [4.6, 4.6, 1.14], "longitudinal_sound_speed_km_per_s": 4.28, "transverse_sound_speed_km_per_s": 1.92, "mean_sound_speed_km_per_s": 2.17, "debye_temperature_K": 272, "minimum_lattice_thermal_conductivity_W_per_m_K": 0.8}, "structure": {"cell": {"a": 3.199, "c": 18.041}, "sites": [["Mg", "3a", 0, 0, 0], ["Hg", "3b", 0, 0, 0.5], ["O", "6c", 0, 0, 0.3905]], "relaxed_in": "r²SCAN", "starting_structure": "a calculated one, made by putting other elements into a structure from the Materials Project or the Crystallography Open Database and relaxing it with the learned potential PET-OMat"}, "ground_state": {"method": "r²SCAN", "program": "dft", "energy_above_hull_meV_per_atom": 0, "magnetic_order": "none"}, "notes_on_the_results": {"notes": ["The crystal is so anisotropic that its polycrystal's shear modulus, and what follows from that, is only a rough guide."]}, "run_times": {"this_property": ["r²SCAN relaxation in a fixed cell for the elastic constants, 5 runs (4 atoms, 432 k-points): from 6 s (1 step) to 23 s (4 steps) on 4 vCPUs, summing to 57 s."]}}